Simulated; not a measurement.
{"step": "CH3CH2OH* → CH3CH2O* + H*", "covered_by": "CH2CHCH2*, 3 in the cell, or 2.9 a nm²", "face": "Ru(0001)", "about": "Part of a network of reactions for the thermal atomic layer deposition of Ru on itself. The slab was cut from the crystal at rev-vdW-DF2's lattice (a = 2.711, c = 4.276 Å), and is 6.4 Å thick, with its lowest 50% of atoms held. In rev-vdW-DF2's tests of this slab with Cl, CO and an adatom, a finer k-mesh than the energies' moved an energy of adsorption by up to 0.01 eV (0.5%), a wider cell (where the site was the same) by 0.01 eV (0.6%), and more held layers by 0.07 eV (3.3%), where the percentages are of those energies' mean size.", "method": "Plane-wave PAW DFT in our DFT code. rev-vdW-DF2 made the structures and vibrations, from starts that learned potentials proposed, and r²SCAN+rVV10, optB88-vdW and RPBE are single points on those structures. optB88-vdW is close kin to rev-vdW-DF2, so their agreement shows little. RPBE has no dispersion, so it binds large fragments too weakly, to the slab and to each other. A star marks what is adsorbed. Energies are electronic, with no zero-point energy unless they say so. PET-MAD ran with D3 dispersion. The slab is Ru64, with its lowest 32 atoms held, in a cell of 1.02 nm² by 25 Å, with a dipole correction. Its k-mesh is 2×2 shifted for structures and 3×3 shifted for energies, which are extrapolated from a Gaussian smearing of 0.2 eV. Each energy had a search for lower electronic states. rev-vdW-DF2's also tested for a magnet, and the other methods have spin only where it found one. In a bond or a structure the slab's atoms are marked (s) and the layer's (l), and z is from the slab's highest atom under the layer alone. Atoms count as bonded within 1.22 times the sum of their covalent radii plus 0.1 Å, and hollows of different stacking aren't told apart. Wavenumbers are with the slab held still, so by the reduced mass the stretch of a bond to one of its atoms is too low, by up to about half where that atom is much the lighter. The layer is held still too, so the stretch of a heavy atom's bond to one of its light atoms can be several times too low. The layer's copies are spectators, and whatever the equation names is added to them. Every structure has that same count, which stay whole on the slab but are arranged anew, and its energy is taken against the layer alone, as its own search arranged it, which needn't be the lowest way. What is added can squeeze the spectators into the rest of a small cell, which can cost more than on a wide face at this coverage. Only a metal atom that is added, bare or in a complex, may bond to spectators, and not if one of its ligands is their like. Any other bond to one counts as another species, and so as another step. Whether such a layer would form, or last at a process's temperature, isn't tested here. Each reactant and product is at its lowest found, in a cell of its own with the whole layer.", "the_layer_alone_in_rev-vdW-DF2": {"copies_by_their_bonds": {"C to 1 Ru (×3)": 2, "C to 1 Ru; C to 2 Ru (×2)": 1}}, "search": "The learned potential PET-MAD began 18 scans and 40 guesses with the bonds half made, tried tops in 64 further arrangements of the spectators, and refined the lowest. DFT tried 3 of its lowest paths, and a lower one may exist. Moves between sites, of the spectators too, are taken to be faster than the step.", "known_errors": ["Against 15 barriers of small molecules on Ru, Rh, Ir and NiAl, derived from measurements (three are those of functionals that match molecular beams, one of them RPBE), the mean absolute error was 0.41 eV (46% of the mean size) in rev-vdW-DF2, 0.50 (55%) in r²SCAN+rVV10, 0.35 (39%) in optB88-vdW and 0.16 (18%) in RPBE. On average rev-vdW-DF2 put the 7 from the gas 0.56 eV (77%) too low, the 5 splittings on the surface 0.29 eV (31%) too low and the 3 recombinations 0.28 eV (22%) too high. In rev-vdW-DF2, 29 differences between them of over 0.2 eV (0.87 on average) were 58% off, and 86% had the right sign. So rev-vdW-DF2 missed our pass mark (0.2 eV and 25%, with differences under 50% off and 85% right in sign). RPBE met it. Trends between faces are barely tested. No measured case had a halogen, a precursor or a large ligand, or was on Mo or a silicide.", "That check is of clean faces. Among spectators only two values were checked, water's binding among O on Ru and CO's barrier to burning among O on Rh (with 0.44 of a layer, against the measured 0.5), and the mean absolute error was 0.18 eV (20% of the mean size) in rev-vdW-DF2, 0.33 (37%) in r²SCAN+rVV10, 0.18 (21%) in optB88-vdW and 0.27 (30%) in RPBE. These are too few for a pass.", "A lower arrangement may exist. A fragment that is no step's reactant has seldom had such a start.", "Of 161 random states and tops on covered faces, a search twice as long from another seed found one lower by over 0.1 eV for 29 (18%), by 1.12 eV at most, and only a higher one for 25. It found one for 1 of the 2 that had none.", "In 14 random cases with no spin in the narrower cells, VASP's r²SCAN+rVV10 gave the saddles' heights over their two ends within 0.008 eV of this program's on average (1.0% of their mean size), and 0.04 eV at worst."], "outcome": "The top is a saddle that was converged on DFT's forces, with a negative curvature along its mode. DFT relaxations from its two sides gave the structures before and after it. Those could stop at 0.05 eV/Å, so either may be a shelf and no true minimum.", "top_above_the_reactants_eV": {"covered": {"rev-vdW-DF2": 0.5, "r²SCAN+rVV10": 0.53, "optB88-vdW": 0.43, "RPBE": 0.66, "range": "0.23 eV, 43% of their mean size (0.10 eV without RPBE)"}, "clean": {"rev-vdW-DF2": 0.72, "r²SCAN+rVV10": 0.77, "optB88-vdW": 0.77, "RPBE": 0.85}}, "top_above_the_free_molecule_eV": {"covered": {"rev-vdW-DF2": -0.12, "r²SCAN+rVV10": -0.23, "optB88-vdW": -0.26, "RPBE": 0.98, "range": "1.24 eV, 312% of their mean size (0.14 eV without RPBE)", "signs": "differ, but only by RPBE's"}, "clean": {"rev-vdW-DF2": -0.12, "r²SCAN+rVV10": -0.25, "optB88-vdW": -0.11, "RPBE": 0.83}}, "top_above_the_products_eV": {"covered": {"rev-vdW-DF2": 1.25, "r²SCAN+rVV10": 1.39, "optB88-vdW": 1.12, "RPBE": 1.04, "range": "0.35 eV, 29% of their mean size (0.27 eV without RPBE)"}, "clean": {"rev-vdW-DF2": 1.47, "r²SCAN+rVV10": 1.6, "optB88-vdW": 1.47, "RPBE": 1.39}}, "reaction_energy_eV": {"covered": {"rev-vdW-DF2": -0.75, "r²SCAN+rVV10": -0.86, "optB88-vdW": -0.7, "RPBE": -0.38, "range": "0.48 eV, 71% of their mean size (0.16 eV without RPBE)", "signs": "agree"}, "clean": {"rev-vdW-DF2": -0.75, "r²SCAN+rVV10": -0.83, "optB88-vdW": -0.7, "RPBE": -0.54}}, "rise_of_the_top_from_the_clean_face_eV": {"rev-vdW-DF2": 0.0, "r²SCAN+rVV10": 0.02, "optB88-vdW": -0.15, "RPBE": 0.16, "range": "0.31 eV, of values near zero (0.17 eV without RPBE)", "signs": "differ, but only by RPBE's"}, "rates": {"about": "By transition-state theory, at kT/h over the highest in free energy of the top and the two sides, with no tunnelling, diffusion or count of equivalent paths. Where two fragments meet, a constant is per site, and is to be multiplied by both coverages. The adsorbate's atoms vibrate harmonically on a rigid slab, with imaginary modes and those under 50 cm⁻¹ raised to that, which understates the entropy of what is loosely bound. They leave out the layer's own vibrations and the entropy of its arrangements.", "°C": [200, 300, 400], "forward": {"rev-vdW-DF2_zero_point_change_to_the_top_eV": -0.22, "rev-vdW-DF2_prefactor_over_the_top_at_300_°C_per_s": "1.0e+12", "log10_rate_constant_per_s": {"rev-vdW-DF2": [9.1, 9.6, 10.0], "r²SCAN+rVV10": [8.7, 9.3, 9.8], "optB88-vdW": [9.8, 10.2, 10.5], "RPBE": [7.3, 8.2, 8.8], "range": [2.5, 2.0, 1.7], "range_without_RPBE": [1.1, 0.9, 0.7]}}, "backward": {"rev-vdW-DF2_zero_point_change_to_the_top_eV": -0.11, "rev-vdW-DF2_prefactor_over_the_top_at_300_°C_per_s": "7.1e+12", "log10_rate_constant_per_s": {"rev-vdW-DF2": [0.6, 2.8, 4.4], "r²SCAN+rVV10": [-0.9, 1.5, 3.3], "optB88-vdW": [1.9, 3.9, 5.3], "RPBE": [2.8, 4.6, 5.9], "range": [3.7, 3.1, 2.6], "range_without_RPBE": [2.8, 2.4, 2.0]}}, "from_the_gas": {"about": "Of an ideal gas that is trapped at every collision, and then either leaves or takes this step, on 15 sites a nm². It assumes a free way to where the path begins, which may be a ready hole in the layer, so the real chance may be orders of magnitude lower.", "collisions_per_site_and_s_at_10_Pa": [12000.0, 11000.0, 10000.0], "log10_chance_per_collision_if_the_way_in_is_free": {"rev-vdW-DF2": [-1.2, -1.6, -1.9], "r²SCAN+rVV10": [-0.3, -0.7, -1.1], "optB88-vdW": [-0.2, -0.5, -0.9], "RPBE": [-12.9, -11.3, -10.1], "range": [12.7, 10.8, 9.2], "range_without_RPBE": [1.0, 1.1, 1.0]}}}, "in_rev-vdW-DF2": {"apart": {"CH3CH2OH*": "no bond to the slab", "CH3CH2O*": "O to 3 Ru", "H*": "H to 3 Ru"}, "along_the_path": {"before": {"eV_against_the_top_on_the_structures_mesh": -0.46, "parting_O8–H9_Å": 0.99, "bonded": "no bond to the slab"}, "top": {"eV_against_the_top_on_the_structures_mesh": 0.0, "parting_O8–H9_Å": 1.42, "bonded": "O to 1 Ru; H to 2 Ru"}, "after": {"eV_against_the_top_on_the_structures_mesh": -1.05, "parting_O8–H9_Å": 3.07, "bonded": "O to 3 Ru; H to 3 Ru"}}, "at_the_top": {"bonds_to_the_slab_Å": {"O8–Ru(s)": [2.2], "H9–Ru(s)": [1.84, 1.99]}, "own_bonds_Å": {"C1–H2": 1.1, "C1–H3": 1.11, "C1–H4": 1.1, "C1–C5": 1.51, "C5–H6": 1.13, "C5–H7": 1.11, "C5–O8": 1.41}, "bader_charge_e": -0.4, "bader_charges_e": {"C1": 0.02, "H2": -0.0, "H3": -0.01, "H4": 0.0, "C5": 0.52, "H6": -0.04, "H7": -0.01, "O8": -0.99, "H9": 0.11}, "work_function_eV": {"the_layer_alone": 3.92, "with_it": 3.98}, "wavenumbers_cm-1": "899i 75 82 131 172 231 277 334 438 616 768 872 889 1035 1074 1109 1231 1316 1338 1393 1406 1426 2560 2836 2874 2960 3001", "to_the_nearest_spectators_Å": ["O8–H(l) 2.18", "H3–H(l) 2.21", "H6–H(l) 2.38"], "structure_Å": "C1 0.00 0.00 3.32; H2 -0.17 -0.94 3.86; H3 0.64 -0.21 2.44; H4 0.55 0.70 3.97; C5 -1.31 0.61 2.86; H6 -1.84 -0.15 2.20; H7 -1.98 0.80 3.72; O8 -1.11 1.81 2.15; H9 -2.20 2.02 1.28; Ru(s) -0.72 1.72 -0.01; Ru(s) -3.44 1.73 -0.05; H(l) -0.51 3.88 2.52; H(l) 2.09 -1.87 2.57; H(l) -3.95 -1.20 2.58"}}, "notes": ["CH3CH2OH* is bound differently on the clean face (O to 1 Ru), so the two faces' values are of unlike states.", "In RPBE the reactant lies above the free molecule at this structure, so barriers and rates from that state mean little there."], "doubts": ["The barrier to getting through the layer from the gas has no estimate here, and may be what limits this step."], "run_times": ["a search for a fragment's layers with the learned potential PET-MAD (136 atoms): 3,846 s on 16 vCPUs (AMD EPYC).", "anneals by molecular dynamics, and relaxations with a learned potential, and not DFT (88 atoms): 125 s on one shared H100.", "relaxations with a learned potential, and not DFT (88 atoms): 2 s on one shared H100.", "rev-vdW-DF2 relaxation of a slab in our DFT code, 4 runs (88 atoms): 64 to 194 s each on 16 vCPUs (AMD EPYC).", "rev-vdW-DF2 single point on a slab in our DFT code, with a search for lower electronic states, 3 runs (88 to 97 atoms): 24 to 319 s each on 16 vCPUs (AMD EPYC).", "a search for a fragment's poses with the learned potential PET-MAD (73 atoms): 153 s on 16 vCPUs (AMD EPYC).", "a search for a step's saddles with the learned potential PET-MAD, 2 runs (73 to 97 atoms): 774 to 1,073 s each on 16 vCPUs (AMD EPYC, Intel Xeon).", "a search for a fragment's poses among spectators with the learned potential PET-MAD (97 atoms): 516 s on 16 vCPUs (AMD EPYC).", "rev-vdW-DF2 search for a saddle and its ends in our DFT code, with the learned potential PET-MAD choosing the steps (97 atoms): 1,372 s on 16 vCPUs (Intel Xeon).", "r²SCAN+rVV10 single point on a slab in our DFT code, with a search for lower electronic states, 2 runs (88 to 97 atoms): 158 to 179 s each on 16 vCPUs (AMD EPYC).", "optB88-vdW single point on a slab in our DFT code, with a search for lower electronic states, 2 runs (88 to 97 atoms): 54 to 262 s each on 16 vCPUs (AMD EPYC, Intel Xeon).", "RPBE single point on a slab in our DFT code, with a search for lower electronic states, 2 runs (88 to 97 atoms): 42 to 97 s each on 16 vCPUs (AMD EPYC, Intel Xeon).", "rev-vdW-DF2 force constants of an adsorbate by finite differences in our DFT code, 2 runs (97 atoms): 382 to 688 s each on 16 vCPUs (Intel Xeon)."]}